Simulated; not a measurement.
{"formula": "CsTi3O(PO4)(P2O7)2", "space_group": "Cm", "property": "second-order optical susceptibility", "method": {"name": "r²SCAN perturbation theory to third order, for the electrons at low frequency with the ions held", "program": "The DFT code, with our own scripts for the figures over directions", "known_error": "In our tests on 17 crystals with gaps over 1.5 eV in r²SCAN, a main entry was typically 15% from the one measured with infrared light and at worst 3 times it, in NaNO₂, and small entries were far rougher."}, "notes": ["The response has local fields but no excitons, and keeps r²SCAN's own gap, which is about 3.4 eV on its k-mesh, though a mesh can miss the band edges.", "d is half of χ⁽²⁾, in Voigt's notation with x along a, y along b and z normal to both. Symmetry, and Kleinman's at low frequency, gives the entries that aren't listed, and all change sign in the inverted crystal.", "A powder's d is Kurtz and Perry's root mean square over orientations, which ignores phase matching. The largest d is a size, without its sign.", "Miller's ratio is the powder's d over the cube of the mean linear susceptibility.", "The remaining notes are on the crystal's structure and ground state.", "In a wide-gap oxide of Ti, V, Nb, Ta, Mo or W, the gap in r²SCAN is typically 0 to 15% below the measured edge of absorption, by our tests."], "values": {"powder_d_pm_per_V": 2.53, "largest_d_with_pump_and_harmonic_polarised_alike_pm_per_V": 4.68, "light_polarised_for_that_d": "at θ = 78° from z and φ = 0° from x", "d_pm_per_V": {"d11": 4.38, "d12": -2.98, "d33": -1.11, "d31": 0.94, "d32": 0.85, "d13": 0.23}, "refractive_indices_for_light_polarised": {"at θ = 29° from z and φ = 180° from x": 1.777, "at θ = 61° from z and φ = 0° from x": 1.791, "along b": 1.801}, "miller_ratio_pm_per_V": 0.236}, "structure": {"cell": {"a": 9.378, "b": 14.194, "c": 6.338, "beta": 105.8}, "sites": [["Cs", "2a", -0.0006, 0, 0.002], ["Ti", "2a", 0.3319, 0, 0.6798], ["Ti", "4b", 0.2309, 0.3769, 0.3431], ["P", "2a", 0.4283, 0, 0.221], ["P", "4b", 0.0975, 0.185, 0.5246], ["P", "4b", 0.1338, 0.3537, 0.794], ["O", "2a", 0.3251, 0, 0.3718], ["O", "2a", 0.3287, 0, 0.9845], ["O", "2a", 0.7829, 0, 0.3394], ["O", "4b", 0.024, 0.4109, 0.2623], ["O", "4b", 0.0965, 0.2454, 0.7384], ["O", "4b", 0.1717, 0.2408, 0.3825], ["O", "4b", 0.1792, 0.0954, 0.6191], ["O", "4b", 0.2177, 0.3558, 0.0341], ["O", "4b", 0.2345, 0.3878, 0.6584], ["O", "4b", 0.4374, 0.3374, 0.4119], ["O", "4b", 0.4864, 0.0955, 0.7432]], "relaxed_in": "r²SCAN", "starting_structure": "a calculated one from the Materials Project"}, "ground_state": {"method": "r²SCAN", "program": "dft", "energy_above_hull_meV_per_atom": 0, "magnetic_order": "none"}, "run_times": {"this_property": ["r²SCAN DFPT Raman tensors and χ⁽²⁾ with their ground state (28 atoms, 12 k-points, further k-points of its own for the field's response): 5.8 min on 16 vCPUs (Intel Xeon)."]}}